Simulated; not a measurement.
{"formula": "Sr5Br8Cl2", "space_group": "P4/n", "property": "band gap under pressure", "method": {"name": "r²SCAN+rVV10, from cells of slightly less and more volume with the shape and atoms relaxed, at 0 K", "program": "dft", "known_error": "In our tests of r²SCAN on nine mostly stiff crystals without moments, the gap's dE/d ln V was on average 1.0 eV from the measured one and its dE/dP 7 meV per GPa, though a soft crystal's error per GPa can be many times that."}, "notes": ["The remaining notes are on the crystal's structure and ground state.", "The gap of a halide in r²SCAN+rVV10 is typically 25 to 35% too narrow, by our tests."], "caution": "Some of these results are doubtful; see the notes after them.", "values": {"gap_slope_with_pressure_meV_per_GPa": -70.7, "gap_slope_with_log_volume_eV": 2.15, "least_direct_gap_slope_with_log_volume_eV": null, "hydrostatic_bulk_modulus_GPa": 30.4}, "structure": {"origin_choice": 2, "cell": {"a": 11.449, "c": 6.93}, "sites": [["Sr", "2c", 0.25, 0.25, 0.1331], ["Sr", "8g", 0.0966, 0.6053, 0.2496], ["Br", "8g", 0.0366, 0.3403, 0.3711], ["Br", "8g", 0.0397, 0.1606, 0.8859], ["Cl", "2a", 0.25, 0.75, 0], ["Cl", "2b", 0.25, 0.75, 0.5]], "relaxed_in": "r²SCAN+rVV10", "starting_structure": "a calculated one from the Materials Project"}, "ground_state": {"method": "r²SCAN+rVV10", "program": "dft", "energy_above_hull_meV_per_atom": 0, "band_gap_eV": 5.14, "magnetic_order": "none"}, "notes_on_the_results": {"notes": ["With 2% less and more volume (steps of 0.02 in ln V), and the shape and atoms relaxed, the pressure changes by +0.63 and −0.58 GPa, which is a bulk modulus of 30.4 GPa. Each 1% of volume changes a by 0.23% and c by 0.53%.", "The r²SCAN+rVV10 gap changes by −43 meV when squeezed and by +43 meV when stretched, so dE/d ln V is 2.15 eV and dE/dP is −70.7 meV per GPa.", "The least direct gap changes by −43 meV when squeezed and by +6 meV when stretched. Those make no single slope. The squeezed side alone gives a dE/d ln V of 2.13 eV and the stretched side 0.28, and neither counts as a result."]}, "run_times": {"this_property": ["r²SCAN+rVV10 relaxation in a fixed cell, 5 runs (30 atoms, 54 k-points): from 14 s (1 step) to 35 s (4 steps) on 16 vCPUs (AMD EPYC), summing to 1.9 min.", "r²SCAN+rVV10 single point with band energies, 3 runs (30 atoms, 12 k-points): from 14 s to 17 s (both of those: bands at 18 k-points) on 16 vCPUs (AMD EPYC), summing to 45 s.", "Together these used 43 vCPU-minutes."]}}